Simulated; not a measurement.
{"formula": "BaCuZn", "space_group": "P-6m2", "property": "plasma frequency and Fermi velocity", "method": {"name": "r²SCAN", "program": "The DFT code and BoltzTraP2 26.3.1", "known_error": "In our tests on 28 metals, its plasma frequencies missed the measured ones by 13% in the median and were mostly too high, most of all in the magnets Fe and FeSn, at 1.7 and 2.6 times the measured."}, "notes": ["BoltzTraP2 interpolated the bands from 216 irreducible k-points. The sums over the Fermi surface are at 300 K, without spin–orbit coupling. The plasma frequency is Drude's, unscreened. All electrons are taken to have one mean free path λ, which isn't calculated. Correlations that make electrons heavier are left out."], "structure": {"cell": {"a": 4.46, "c": 4.589}, "sites": [["Ba", "1a", 0, 0, 0], ["Cu", "1d", "1/3", "2/3", 0.5], ["Zn", "1f", "2/3", "1/3", 0.5]], "relaxed_in": "r²SCAN", "starting_structure": "a calculated one from the Alexandria database"}, "values": {"plasma_frequency_eV": 4.88, "rms_fermi_velocity_1e5_m_per_s": 6.21, "resistivity_times_mean_free_path_1e-16_ohm_m2": 14.1, "lowest_plasma_frequency_eV": 4.05, "highest_plasma_frequency_eV": 5.24, "resistivity_times_mean_free_path_along_best_axis_1e-16_ohm_m2": 13.3, "resistivity_times_mean_free_path_along_worst_axis_1e-16_ohm_m2": 16.0}, "ground_state": {"method": "r²SCAN", "program": "dft", "energy_above_hull_meV_per_atom": 56, "magnetic_order": "none"}, "notes_on_the_results": {"notes": ["The plasma frequency is 5.24 eV in the ab plane and 4.05 along c, with a root mean square of 4.88. On their own k-mesh, these sums have 0.62 states per eV and atom at the Fermi level.", "The resistivity times λ is 13.3 × 10⁻¹⁶ Ω m² in the ab plane and 16.0 along c, with a harmonic mean of 14.1."]}, "run_times": {"this_property": ["r²SCAN single point with band energies, 3 runs (3 atoms, 9×9×9 k-mesh): from 13 s (bands at 216 k-points) to 14 s (bands at 320 k-points) on 4 vCPUs (AMD EPYC), summing to 41 s.", "BoltzTraP2, band interpolation and Boltzmann transport, 2 runs (3 atoms, 3 bands): 9 s (96 irreducible k-points) and 11 s (216 irreducible k-points) on 4 vCPUs (Intel Xeon).", "Together these used 4.1 vCPU-minutes."]}}